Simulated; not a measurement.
{"formula": "MnV(P2O7)2", "space_group": "P1", "property": "orbital make-up of the electronic states", "method": {"name": "r²SCAN+U (U = 1.7 eV on Mn and 1 eV on V), with Löwdin's projections of the states", "program": "our DFT code", "known_error": "In our tests on eleven compounds of Cr to Ni, VASP's U, which acts on other orbitals than our DFT code's, gave the d states 1 to 9 points more of the valence edge, in one made the lowest empty state another band's, and moved the d states' centre up by up to 0.4 eV and the anion's p down by up to 0.6 in the five where those were compared, while another choice of orbitals often changes a share by 10 to 60% of itself."}, "notes": ["Our DFT code projects the states on free atoms' orbitals, made orthogonal by Löwdin's method, and our own script averages over energy, so counts and shares are approximate.", "A shell's centre is the mean energy of the middle 80% of its filled states, over all its element's atoms, and its marks are the means around their 10% and 90% points. Its count includes its share of the bonds, so a formally empty shell has one too.", "What a shell has below the lowest energy that is counted, as in the 2s bands of N, O and F, is left out, so its count can be short.", "Energies are from the valence-band top, and states are counted down to −12 eV. A shell may have gaps between its marks, so its centre is a mean and needn't be a level. Weight in a distant band can pull a mark far out, and the centre too.", "The U lowers the filled states of the shell that it acts on and raises the empty ones, so these figures depend on its size.", "The shares of the highest filled and the lowest empty state are means over any states that are degenerate with them. Those within 0.3 eV can differ, since a flatter band nearby can outweigh that state.", "The rest of the states lies in shells that aren't named, such as most elements' outer s, or in no orbital, as between the atoms. Most metals' empty p shells aren't projected on, so their neighbours' counts and shares take in part of that weight.", "The remaining notes are on the crystal's structure and ground state.", "In our tests on oxides, the gap in r²SCAN with a U missed measured ones by 0.5 eV on average, and was about as often too wide as too narrow.", "r²SCAN+U can choose the wrong magnetic order, or give one to a crystal that really has none."], "caution": "The crystal's structure or ground state is in some doubt; see the notes after the results.", "values": {"filled_shells": {"Mn 3d": {"electrons_per_atom": 4.8, "centre_eV": -3.51, "lower_mark_eV": -6.2, "upper_mark_eV": -0.7}, "V 3d": {"electrons_per_atom": 2.8, "centre_eV": -5.14, "lower_mark_eV": -8.3, "upper_mark_eV": -2.1}, "P 3p": {"electrons_per_atom": 1.1, "centre_eV": -6.12, "lower_mark_eV": -9.4, "upper_mark_eV": -2.7}, "O 2p": {"electrons_per_atom": 5.0, "centre_eV": -3.78, "lower_mark_eV": -7.7, "upper_mark_eV": -1.3}}, "shares_within_0.3_eV_of_the_valence_band_top_percent": {"O 2p": 48, "Mn 3d": 41, "V 3d": 3, "P 3p": 2, "the rest": 6}, "shares_within_0.3_eV_of_the_conduction_band_bottom_percent": {"V 3d": 71, "O 2p": 23, "P 3p": 2, "Mn 3d": 1, "the rest": 3}, "shares_of_the_highest_filled_state_percent": {"O 2p": 50, "Mn 3d": 39, "V 3d": 3, "P 3p": 2, "the rest": 5}, "shares_of_the_lowest_empty_state_percent": {"V 3d": 75, "O 2p": 17, "P 3p": 3, "Mn 3d": 2, "the rest": 3}, "other_spins_edge_below_the_valence_band_top_eV": 0.85, "other_spins_edge_above_the_conduction_band_bottom_eV": 0.07, "top_and_bottom_have_opposite_spins": false}, "structure": {"cell": {"a": 4.759, "b": 6.994, "c": 7.987, "alpha": 87.37, "beta": 88.47, "gamma": 73.11}, "sites": [["Mn", "1a", -0.0026, 0.0016, 0.0017], ["V", "1a", 0.4259, 0.544, 0.5021], ["P", "1a", 0.4498, 0.1571, 0.7668], ["P", "1a", 0.6073, 0.765, 0.1802], ["P", "1a", 0.8171, 0.7675, 0.6909], ["P", "1a", 0.9941, 0.3765, 0.2733], ["O", "1a", 0.0558, 0.7126, 0.5534], ["O", "1a", 0.0872, 0.1865, 0.1863], ["O", "1a", 0.1675, 0.1089, 0.811], ["O", "1a", 0.2546, 0.4458, 0.3284], ["O", "1a", 0.3701, 0.8104, 0.0524], ["O", "1a", 0.3796, 0.3482, 0.6524], ["O", "1a", 0.4836, 0.7443, 0.3599], ["O", "1a", 0.603, 0.6417, 0.672], ["O", "1a", 0.6279, 0.1717, 0.9162], ["O", "1a", 0.6363, 0.9933, 0.6412], ["O", "1a", 0.7892, 0.38, 0.4287], ["O", "1a", 0.7975, 0.9033, 0.1836], ["O", "1a", 0.8081, 0.5437, 0.1454], ["O", "1a", 0.9334, 0.7574, 0.8618]], "relaxed_in": "r²SCAN+U (U = 1.7 eV on Mn and 1 eV on V)", "starting_structure": "a calculated one from the Materials Project"}, "ground_state": {"method": "r²SCAN+U", "program": "our DFT code", "energy_above_hull_meV_per_atom": 28, "magnetic_order": "ferromagnetic", "kind_of_order_is_decided_in_this_method": false}, "notes_on_the_results": {"notes": ["The remaining notes are on the crystal's structure and ground state.", "The magnetic order is undecided, since the lowest states are too close to rank with confidence.", "The gap depends on the order: in r²SCAN+U and on the same k-points, another state, with opposed spins and no net moment, has a gap that is 0.06 eV wider.", "The electrons with a U may settle in several states, and this is the lowest that a search found in this cell."]}, "run_times": {"this_property": ["Our DFT code, r²SCAN+U single point with density of states (20 atoms, 140 k-points, 756-point k-mesh for the density of states, spin-polarised): 3.6 min on 16 vCPUs (AMD EPYC)."]}}